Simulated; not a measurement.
{"formula": "ZnGaAl2", "space_group": "P6_3/mmc", "property": "orbital make-up of the electronic states", "method": {"name": "r²SCAN, with Löwdin's projections of the states", "program": "our DFT code", "known_error": "In our tests on 61 crystals, our DFT code and VASP agreed within 0.05 eV on a centre and 1 point on a share nine times in ten, but another choice of orbitals often changes a share by 10 to 60% of itself, and typically moves a centre by 0.1 eV, or by 0.3 for an early metal's d and 0.7 for a metal's p."}, "notes": ["Our DFT code projects the states on free atoms' orbitals, made orthogonal by Löwdin's method, and our own script averages over energy, so counts and shares are approximate.", "A shell's centre is the mean energy of the middle 80% of its filled states, over all its element's atoms, and its marks are the means around their 10% and 90% points. Its count includes its share of the bonds, so a formally empty shell has one too.", "In our tests against measurement (in arXiv:1505.05245 and arXiv:2007.11150), r²SCAN put the d states of Zn and Cd 1.6 to 3.2 eV too high.", "Energies are from the Fermi level, and states are counted down to −17 eV. A shell may have gaps between its marks, so its centre is a mean and needn't be a level. Weight in a distant band can pull a mark far out, and the centre too.", "Densities of states are of both spins, and are converged to about 5%, except beside narrow peaks and in dips. Those at the Fermi level are averaged over about 0.1 eV, so beside a steep edge they take in its tail.", "The rest of the states lies in shells that aren't named, such as most elements' outer s, or in no orbital, as between the atoms. Most metals' empty p shells aren't projected on, so their neighbours' counts and shares take in part of that weight."], "values": {"filled_shells": {"Zn 3d": {"electrons_per_atom": 9.9, "centre_eV": -8.01, "lower_mark_eV": -8.4, "upper_mark_eV": -7.5}, "Ga 4s": {"electrons_per_atom": 1.1, "centre_eV": -5.71, "lower_mark_eV": -10.9, "upper_mark_eV": -1.1}, "Ga 4p": {"electrons_per_atom": 2.0, "centre_eV": -4.67, "lower_mark_eV": -9.8, "upper_mark_eV": -0.8}, "Al 3p": {"electrons_per_atom": 2.3, "centre_eV": -4.74, "lower_mark_eV": -9.3, "upper_mark_eV": -1.0}}, "states_at_the_fermi_level_per_eV_per_atom": 0.32, "mean_states_per_eV_per_atom_in_ranges_from_the_fermi_level": {"−1.5 to 0 eV": 0.32, "−0.3 to 0 eV": 0.29, "0 to 0.3 eV": 0.34, "0 to 1.5 eV": 0.36}, "shares_at_the_fermi_level_percent": {"Al 3p": 35, "Ga 4p": 17, "Ga 4s": 11, "Zn 3d": 1, "the rest": 36}, "states_at_the_fermi_level_per_eV_per_atom_of_its_element": {"Zn 3d": 0.012, "Ga 4s": 0.15, "Ga 4p": 0.22, "Al 3p": 0.23}}, "structure": {"cell": {"a": 2.861, "c": 17.856}, "sites": [["Zn", "2c", "1/3", "2/3", 0.25], ["Ga", "2a", 0, 0, 0], ["Al", "4f", "1/3", "2/3", 0.6273]], "relaxed_in": "r²SCAN", "starting_structure": "a calculated one from the Alexandria database"}, "ground_state": {"method": "r²SCAN", "program": "our DFT code", "energy_above_hull_meV_per_atom": 62, "magnetic_order": "none"}, "notes_on_the_results": {"notes": ["Within 1.5 eV of the Fermi level the density of states, per eV and atom and averaged over about 0.1 eV, is highest (0.39) at +0.50 eV. Within 1.5 eV of the Fermi level it is lowest (0.27) at −0.35 eV."]}, "run_times": {"this_property": ["Our DFT code, r²SCAN single point with density of states (8 atoms, 588 k-points, 2,704-point k-mesh for the density of states): 41 s on 4 vCPUs (Intel Xeon)."]}}